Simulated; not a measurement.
{"formula": "Ti8MnCu3", "space_group": "P4/mmm", "property": "phonon-limited electrical resistivity", "method": {"name": "An attempt at harmonic phonons and their coupling to the electrons by linear response in r²SCAN, without spin–orbit coupling, and then at the Boltzmann equation, whose result our own script scales to the converged plasma energy", "program": "dft", "known_error": "In our tests it gave 0.35 to 1.6 times the measured resistivities of 37 compounds, and typically 0.85 times."}, "notes": ["Its metals are perfectly ordered here, and a real alloy of them may not be. The resistivity is the ordered model's. Scattering by disorder is left out, and can far outweigh the phonons', so the disordered alloy's may be many times higher.", "The DFT code relaxed the crystal again in r²SCAN, where its volume is 2.9% smaller, its cell's proportions change by 8% and its atoms move by up to 0.35 Å. Linear response gave its harmonic phonons and their coupling to the electrons, on a mesh that stands for a supercell 12 Å wide. The electrons' smearing of 0.4 eV, with which the phonons were calculated, can hide a weak charge-density wave. For the sums over the Fermi surface, the phonons and their coupling were interpolated onto a much denser mesh.", "The remaining notes are on the crystal's structure and ground state.", "r²SCAN can give a metal moments that are too large, or that the real one lacks, and can choose the wrong order."], "caution": "Some of these results are doubtful; see the notes after them.", "values": {"resistivity_300K_microohm_cm": null}, "structure": {"cell": {"a": 2.909, "c": 21.93}, "sites": [["Ti", "2g", 0, 0, 0.1761], ["Ti", "2g", 0, 0, 0.3341], ["Ti", "2h", 0.5, 0.5, 0.0858], ["Ti", "2h", 0.5, 0.5, 0.4209], ["Mn", "1a", 0, 0, 0], ["Cu", "1b", 0, 0, 0.5], ["Cu", "2h", 0.5, 0.5, 0.2552]], "relaxed_in": "r²SCAN", "starting_structure": "a calculated one, made by putting other elements into a structure from the Materials Project or the Crystallography Open Database and relaxing it with the learned potential PET-OMat"}, "ground_state": {"method": "r²SCAN", "program": "dft", "energy_above_hull_meV_per_atom": 20, "magnetic_order": "ferrimagnetic", "kind_of_order_is_decided_in_this_method": false}, "notes_on_the_results": {"notes": ["No value is given. The ground state has moments, which a run in PBEsol didn't keep, and this calculation is of the crystal without them.", "The run's numbers follow all the same. They may be far off.", "By the Boltzmann equation, phonons give a perfect crystal 63.0 μΩ cm at 300 K, as the inverse of its mean conductivity. It is 50.5 in the plane of a and b, and 125 along c.", "Carriers, in r²SCAN: a plasma energy of 3.12 eV, 0.71 states per eV per atom at the Fermi level, and a root mean square speed of 0.28 × 10⁶ m/s. The plasma energy is a root mean square over directions. It is 3.51 in the plane of a and b, and 2.17 along c.", "Scattering: λ = 0.55, and λ_tr = 0.53 with each collision counted by how much it turns the current. Half of λ_tr comes from phonons under 17.9 meV. The lifetime, by Drude's formula, is 7.95 fs.", "In μΩ cm, the resistivity is 1207 λ_tr over the square of the plasma energy in eV, times 0.95 for how fully 300 K excites the phonons, and times 1.01 for the rest: the current favours the states that scatter least, and the bands change within kT of the Fermi level. With only the temperature and the phonons' excitation changed, as in Ziman's formula, it rises by 0.367% per K at 300 K, and falls to 9.68 μΩ cm at 77 K, where that formula errs high. Half of the resistivity at 77 K comes from phonons under 11.6 meV.", "The mean free path, weighted by the current, is 2.94 nm. That is so short that a real crystal's resistivity would begin to saturate, below this value. A square wire 8 nm wide along a, the best of three directions at right angles, would have 61.2 μΩ cm, if its walls scatter every electron diffusely. Wires in other directions may differ: in our two tests on cubic metals, they gave up to 7% more in NiAl, and about twice as much in ReO₃.", "By Drude's formula, the resistivity is scaled from the plasma energy on the Fermi surface's mesh to the converged one. The mean free path isn't scaled, and its change with the mesh isn't given. With an eighth of the points on the mesh for the Fermi surface, the resistivity comes out within 1%, and the wire's differs by 1%. The full mesh's density of states is within 3% of the converged one. The phonons' own mesh wasn't refined. At q = (0, 0, 0.5), q = (0.5, 0, 0.5) and q = (0.5, 0.5, 0.5) in the reciprocal axes of the cell that is given, where a distortion would double the primitive cell, the phonons are merely interpolated, so an instability there could be missed.", "The remaining notes are on the crystal's structure and ground state.", "The magnetic order is undecided, since the lowest states are too close to rank with confidence."]}, "run_times": {"this_property": ["r²SCAN single point, 2 runs (12 atoms): 8 s (64 k-points) and 42 s (576 k-points) on 4 vCPUs.", "r²SCAN relaxation (12 atoms, 196 k-points, 7 steps): 11 s on 16 vCPUs (Intel Xeon).", "r²SCAN DFPT electron–phonon coupling with its ground state, Boltzmann resistivity and Eliashberg equations (12 atoms, 432 k-points, 16-point q-mesh, 8,192-point fine k- and q-mesh): 25 min on 60 vCPUs (Intel Xeon).", "Together these used 25 vCPU-hours."]}}